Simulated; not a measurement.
{"series": "Exchange of X in IrX3 with H2O, in the gas", "what_changes": "the ligand X", "about": "These values are gathered from the members' own records, and the series may have further members that aren't given here. A pair of members is compared in the methods that have both. The methods disagree on it if two put it in opposite orders, each by more than any stated margin, and it's otherwise too close to tell if one is within that margin. Signs are counted likewise. A percentage is null where the mean size is within the margin. Agreement between methods doesn't show that they're right.", "quantities": [{"quantity": "the reaction's enthalpy at 298 K, in kJ/mol", "methods_and_checks": ["Single points, in Gaussian bases, on PBE0-D3(BJ) structures, with shared vibrational and spin–orbit terms. CCSD(T) is in a triple-zeta basis, with MP2's correction to quadruple zeta. A member may never have been made. The check that follows covers only the members that are marked as within it. On 30 measured exchange enthalpies (nearly all the mean, per ligand, of replacing all of a centre's halides, methyls or hydrides with HF or water), ωB97M-V is off by a mean of 5 kJ/mol (11%), and passes the marks that were set beforehand."], "members": [{"member": "Ir(acac)3 (X = acac, acetylacetonato)", "ωB97M-V": 174.0, "PBE0-D3(BJ)": 168.7, "r²SCAN-D4": 165.8, "ωB97M(2)": 181.4}, {"member": "Ir(hfac)3 (X = hfac, hexafluoroacetylacetonato)", "ωB97M-V": 188.4, "PBE0-D3(BJ)": 185.6, "r²SCAN-D4": 183.9, "ωB97M(2)": 196.2}, {"member": "Ir(Me-amd)3 (X = Me-amd, N,N'-dimethylacetamidinato)", "ωB97M-V": 115.9, "PBE0-D3(BJ)": 116.8, "r²SCAN-D4": 97.6, "ωB97M(2)": 120.7}, {"member": "Ir(iPr-amd)3 (X = iPr-amd, N,N'-diisopropylacetamidinato)", "ωB97M-V": 131.1, "PBE0-D3(BJ)": 119.5, "r²SCAN-D4": 97.2, "ωB97M(2)": 129.4}, {"member": "Ir(dmap)3 (X = dmap, 1-dimethylamino-2-propoxo)", "ωB97M-V": 64.0, "PBE0-D3(BJ)": 48.2, "r²SCAN-D4": 41.4, "ωB97M(2)": 64.9}], "agreement": {"margin": 4.0, "all methods": {"on_each_member's_sign": {"agree": 5, "disagree": 0}, "on_each_pair's_order": {"agree": 9, "disagree": 0, "too_close_to_tell": 1}}, "PBE0-D3(BJ) against ωB97M-V": {"on_each_member's_sign": {"agree": 5, "disagree": 0}, "on_each_pair's_order": {"agree": 9, "disagree": 0, "too_close_to_tell": 1}, "mean_difference": -6.92, "mean_absolute_difference_as_percent_of_the_mean_size": 5.4, "mean_absolute_difference_in_changes_between_members_as_percent_of_their_mean_size": 13.8}, "r²SCAN-D4 against ωB97M-V": {"on_each_member's_sign": {"agree": 5, "disagree": 0}, "on_each_pair's_order": {"agree": 9, "disagree": 0, "too_close_to_tell": 1}, "mean_difference": -17.5, "mean_absolute_difference_as_percent_of_the_mean_size": 13.0, "mean_absolute_difference_in_changes_between_members_as_percent_of_their_mean_size": 23.9}, "ωB97M(2) against ωB97M-V": {"on_each_member's_sign": {"agree": 5, "disagree": 0}, "on_each_pair's_order": {"agree": 10, "disagree": 0}, "mean_difference": 3.84, "mean_absolute_difference_as_percent_of_the_mean_size": 3.4, "mean_absolute_difference_in_changes_between_members_as_percent_of_their_mean_size": 8.3}}}, {"quantity": "the saddle point's enthalpy over the separate reactants at 298 K, in kJ/mol", "methods_and_checks": ["Single points, in Gaussian bases, on PBE0-D3(BJ) structures, with shared vibrational and spin–orbit terms. CCSD(T) is in a triple-zeta basis, with MP2's correction to quadruple zeta. A member may never have been made. The check that follows covers only the members that are marked as within it. A check on 9 measured activation energies (of β-hydride elimination from alkyls of B, Al and Ga, and of the decay of SiH4, Si2H6 and GeH4) missed its marks, as only 5 gave a saddle in PBE0. With ωB97M-V added for such saddles, 9 of the same cases give one, and ωB97M-V is off by a mean of 10 kJ/mol (6.3%), and most on Si2H6, whose saddle lies under its products. Its changes between like molecules are 83% off, and too few are clear for a verdict. Any complex of the two reactants isn't calculated here. Where a Lewis acid meets a base such as NH3 or H2O, the barrier from their complex can be higher by 100 kJ/mol or more."], "members": [{"member": "Ir(Me-amd)3 (X = Me-amd, N,N'-dimethylacetamidinato)", "note": "In enthalpy the saddle lies below the separate products, so parting those takes more than this barrier.", "ωB97M-V": 51.1, "PBE0-D3(BJ)": 56.2, "r²SCAN-D4": 44.5, "ωB97M(2)": 57.2}, {"member": "Ir(iPr-amd)3 (X = iPr-amd, N,N'-diisopropylacetamidinato)", "note": "In enthalpy the saddle lies below the separate products, so parting those takes more than this barrier.", "ωB97M-V": 85.0, "PBE0-D3(BJ)": 86.9, "r²SCAN-D4": 74.7, "ωB97M(2)": 92.5}, {"member": "Ir(dmap)3 (X = dmap, 1-dimethylamino-2-propoxo)", "note": "In enthalpy the saddle lies below the separate products, so parting those takes more than this barrier.", "ωB97M-V": 6.0, "PBE0-D3(BJ)": 0.0, "r²SCAN-D4": -4.0, "ωB97M(2)": 14.4}], "agreement": {"margin": 4.0, "all methods": {"on_each_member's_sign": {"agree": 2, "disagree": 0, "too_close_to_tell": 1}, "on_each_pair's_order": {"agree": 3, "disagree": 0}}, "PBE0-D3(BJ) against ωB97M-V": {"on_each_member's_sign": {"agree": 2, "disagree": 0, "too_close_to_tell": 1}, "on_each_pair's_order": {"agree": 3, "disagree": 0}, "mean_difference": 0.333, "mean_absolute_difference_as_percent_of_the_mean_size": 9.1, "mean_absolute_difference_in_changes_between_members_as_percent_of_their_mean_size": 14.1}, "r²SCAN-D4 against ωB97M-V": {"on_each_member's_sign": {"agree": 2, "disagree": 0, "too_close_to_tell": 1}, "on_each_pair's_order": {"agree": 3, "disagree": 0}, "mean_difference": -8.97, "mean_absolute_difference_as_percent_of_the_mean_size": 18.9, "mean_absolute_difference_in_changes_between_members_as_percent_of_their_mean_size": 4.7}, "ωB97M(2) against ωB97M-V": {"on_each_member's_sign": {"agree": 3, "disagree": 0}, "on_each_pair's_order": {"agree": 3, "disagree": 0}, "mean_difference": 7.33, "mean_absolute_difference_as_percent_of_the_mean_size": 15.5, "mean_absolute_difference_in_changes_between_members_as_percent_of_their_mean_size": 2.9}}}]}